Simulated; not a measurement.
{"formula": "NiS2", "space_group": "Pa-3", "property": "the elastic constants, and the bulk, shear and Young's moduli", "method": {"name": "small strains, starting from the crystal as relaxed in r²SCAN+D4", "program": "our DFT code", "run_in": "r²SCAN+D4", "as_run": ["Our DFT code strained the relaxed crystal, in r²SCAN+D4."], "in_general": "The cell is strained slightly along each independent direction, its atoms are relaxed, and the elastic constants are read from the stresses, in the ground state's own method and magnetic order. The moduli are Hill's means for a dense polycrystal at 0 K. They say how a perfect crystal gives at first, and nothing of when it yields or breaks. Our DFT code, VASP or ABINIT gives the forces and stresses, and our own scripts fit the constants to them. Outside our DFT code they also relax the atoms, and they correct VASP's stress for its cutoff."}, "notes": ["Our DFT code strained the relaxed crystal, in r²SCAN+D4."], "values": {"bulk_modulus_in_GPa": 98, "shear_modulus_in_GPa": 73, "Young's_modulus_in_GPa": 175}, "structure": {"cell": {"a": 5.667}, "sites": [["Ni", "4a", 0, 0, 0], ["S", "8c", 0.395, 0.395, 0.395]], "relaxed_in": "r²SCAN+D4", "starting_structure": "a measured one from the Crystallography Open Database"}, "notes_on_the_results": {"notes": ["Elastic constants in GPa (atoms relaxed under strains of about 1%, averaged over magnetic domains): C₁₁ = 199, C₁₂ = 47.0, C₄₄ = 70.8.", "A polycrystal, by Hill's mean: bulk modulus 97.7 GPa, shear modulus 72.9 GPa, Young's modulus 175 GPa, Poisson's ratio 0.20.", "A scan of these strained cells with the program dftd4 found no sharp step in D4."]}, "run_times": {"this_calculation": ["Our DFT code, r²SCAN+D4 relaxation in a fixed cell for the elastic constants, 5 runs (24 atoms, 5×5×5 k-mesh, spin-polarised): from 84 s (1 step) to 3.7 min (4 steps) on 16 vCPUs, summing to 12 min.", "dftd4, D4 dispersion coefficients under strain (24 atoms): 1 s on 4 vCPUs (Intel Xeon).", "Together these used 3.3 vCPU-hours."]}}